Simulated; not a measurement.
{"formula": "CsRbKH3", "space_group": "P2_1/m", "property": "relaxed structure and formation energy", "method": {"name": "r²SCAN+rVV10", "program": "dft"}, "notes": ["A learned potential took the relaxation's first steps, and DFT finished it. No distortion of lower symmetry was looked for, except any that an order of spins or orbitals brings, so the crystal may be unstable against one.", "The hull is built from a list of measured and predicted phases of these elements, in the same method. Most of those were relaxed by a learned potential and then loosely by DFT, which in a few left the potential's cell as it was.", "The formation energy leaves out zero-point energy, which matters with so much hydrogen.", "A label such as H1 counts that element's sites, in the structure's order.", "The formation energy is relative to bcc Cs, bcc Rb, bcc K and H₂ molecules.", "Our list of phases has no other structure of this formula, so none was compared.", "The gap in r²SCAN+rVV10 is typically 20 to 30% too narrow, by our tests."], "values": {"formation_energy_eV_per_atom": -0.275, "energy_above_hull_meV_per_atom": 21, "cohesive_energy_eV_per_atom": 1.86, "band_gap_eV": 3.14, "gap_is_direct": true, "least_direct_gap_eV": 3.14, "density_g_per_cm3": 2.71, "volume_Å3_per_atom": 26.58, "magnetic_order": "none", "dimensions_of_bonding": 3, "is_polar": false, "nearest_neighbours_Å": {"K–H": 2.68, "Rb–H": 2.88, "Cs–H": 3.18}, "neighbours": {"Cs": "7 H at 3.18 to 3.27 Å", "Rb": "6 H at 2.88 to 3.01 Å [RbH₆ trigonal prism]", "K": "5 H (3 at 2.68, 1 at 2.70 and 1 at 2.81 Å) [distorted KH₅ trigonal bipyramid]", "H1": "1 K at 2.70 Å, 3 Rb (1 at 2.90 and 2 at 3.00 Å) and 2 Cs at 3.18 Å", "H2": "1 K at 2.68 Å, 3 Rb (1 at 2.88 and 2 at 3.01 Å) and 2 Cs at 3.19 Å", "H3": "3 K (2 at 2.68 and 1 at 2.81 Å) and 3 Cs (1 at 3.26 and 2 at 3.27 Å)"}, "shortest_distances_of_other_pairs_Å": {"K–K": 3.9, "Rb–K": 3.92}, "lowest_mixture_of_other_formulas": [{"formula": "CsH", "space_group": "Pm-3m", "share_of_atoms": 0.333, "formation_energy_eV_per_atom": -0.3, "structure_is_from": "the Materials Project"}, {"formula": "KH", "space_group": "Fm-3m", "share_of_atoms": 0.333, "formation_energy_eV_per_atom": -0.309, "structure_is_from": "the Materials Project"}, {"formula": "RbH", "space_group": "Fm-3m", "share_of_atoms": 0.333, "formation_energy_eV_per_atom": -0.279, "structure_is_from": "the Materials Project"}], "energy_above_that_mixture_meV_per_atom": 21}, "structure": {"cell": {"a": 7.214, "b": 4.17, "c": 10.833, "beta": 101.89}, "sites": [["Cs", "2e", 0.1527, 0.25, 0.1902], ["Rb", "2e", 0.7373, 0.25, 0.4559], ["K", "2e", 0.3655, 0.25, 0.8572], ["H", "2e", 0.0601, 0.25, 0.6656], ["H", "2e", 0.5442, 0.25, 0.664], ["H", "2e", 0.7286, 0.25, 0.0133]], "relaxed_in": "r²SCAN+rVV10", "before_relaxation": {"source": "a calculated one from the Alexandria database", "space_group": "P2_1/m", "cell": {"a": 7.208, "b": 4.231, "c": 10.921, "beta": 101.69}, "sites": [["Cs", "2e", 0.1523, 0.25, 0.1914], ["Rb", "2e", 0.7365, 0.25, 0.4548], ["K", "2e", 0.3645, 0.25, 0.8589], ["H", "2e", 0.0597, 0.25, 0.6658], ["H", "2e", 0.5435, 0.25, 0.665], ["H", "2e", 0.7295, 0.25, 0.0134]]}}, "notes_on_the_results": {"notes": ["The CsH in the mixture lies 7 meV per atom below a measured form, which is in space group Fm-3m (COD 9008622).", "No moments survive from a start with parallel spins.", "The band gap is direct, at the zone-boundary point k = (0, 0, 0.5). Here k is in the reciprocal axes of the conventional cell."], "on_the_method": {"known_error": "On compounds with a large volume per atom in our tests, it missed measured formation enthalpies by 0.06 eV per atom and volumes by 1.7% on average. Its competing phases and elements may have used any of our builds. Put on one zero, their energies agreed within 0.13 meV per atom in nine of ten, but about one magnetic run in fifty ended in another state."}}, "run_times": {"relaxation_and_ground_state": ["The learned potential PET-MAD, first guess at the structure, which DFT may not use (12 atoms): 11 s on 4 vCPUs (AMD EPYC).", "r²SCAN+rVV10 single point (12 atoms, 32 k-points, spin-polarised): 13 s on 4 vCPUs (Intel Xeon).", "r²SCAN+rVV10 single point (12 atoms, 120 k-points): 9 s on 16 vCPUs (Intel Xeon).", "r²SCAN+rVV10 relaxation (12 atoms, 32 k-points, 4 steps): 7 s on 16 vCPUs (Intel Xeon).", "r²SCAN+rVV10 single point with band energies (12 atoms, 36 k-points, bands at 88 k-points): 7 s on 16 vCPUs (Intel Xeon).", "r²SCAN+rVV10 single point with band energies, 2 runs (12 atoms, 36 k-points): 7 s (bands at 17 k-points) and 9 s (bands at 20 k-points) on 4 vCPUs (Intel Xeon).", "Together these used 8.8 vCPU-minutes."]}}